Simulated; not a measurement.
{"material": "amorphous Ga₀.₈Zr₀.₂O₁.₆ on SiGe₃", "family": "amorphous insulators on silicon, germanium and other cubic channels", "design": {"channel": "SiGe3", "host": "Ga", "guest": "Zr", "share": 0.2, "nitrogen": 0}, "what": "one periodic stack of amorphous Ga₀.₈Zr₀.₂O₁.₆ and SiGe₃(001), with two interfaces", "formula": "Ga44Zr11Ge64O104Si24", "method": "A stack is periodic, with two abrupt interfaces on SiGe₃(001), and has no native oxide, interlayer, hydrogen or fixed charge. The insulator has just enough extra anions to take the electrons of the faces' cut bonds. The channel is an unstrained, ordered cell of eight atoms, and not a random alloy. The insulator was melted and quenched between the faces by the learned potential PET-MAD, with every mass set to 25 u, under restraints that keep the channel whole, its back bonds free of anions, the anions apart and the film unpolarised. Then r²SCAN relaxed it for up to about eight steps at one k-point, with the channel's inner planes held, and lined up the two sides by the potentials at their atoms. The insulator's edges are medians over 6 cells of the glass alone, which PET-MAD quenched and r²SCAN relaxed. They are from PBE0 with 1/ε∞ of exact exchange, in one snapshot of PET-MAD's zero-point and 300 K vibrations. The channel's edges are HSE06's at r²SCAN's lattice, with the valence edge raised as spin–orbit coupling raises r²SCAN's. The code is our DFT code, but for the channel's lattice and spin–orbit shift and the glass's ε∞, which are VASP's.", "check_against_measurements": {"summary": "This method failed its check, against internal photoemission from one group on 12 channels and photoemission from seven groups on silicon. Between channels, a change in the insulator's conduction edge over the channel's valence edge was 0.68 eV off (root mean square), where 0.5 was allowed and predicting no change gives 0.70. A change of insulator was 0.69 eV off for electrons, against 0.64, and 0.87 for holes, against 0.92. Without silica, both were about twice as far off as predicting no change. Against internal photoemission, the conduction edges of insulators other than silica lay 0.5 eV too low on silicon, on average, and 0.5 eV too high on germanium. Barriers for holes were 0.7 eV too high on average, and Al₂O₃'s and HfO₂'s on silicon 0.9 to 2.3 eV too high. Nine of the alloy channels weren't compared, SiGe among them. The channel's gap, which the barrier for electrons subtracts, is unchecked, as are the density, the permittivity and the bonds.", "properties": {}}, "caveats": ["The potential feels no long-range field, and it sets where the ions near the interface end up, and so the interface's dipole. Melting eight pairs again in r²SCAN moved their mean barriers by up to 0.7 eV, and the standard errors leave that out.", "A stack has a gap if r²SCAN gives it over 0.3 eV at its one k-point. The others are averaged in, and the mean is unsound if they are the majority.", "By our own rule, a cell is partly crystallised if its cations' strongest Bragg peak is over half a perfect crystal's. Glassy ones have 0.15 to 0.4 of it, and some lie between.", "The hybrid's gaps of these glasses can miss those of real films by about 2 eV either way. Silica's is 9.9 eV against a measured 8.9 (Afanas'ev and Stesmans, 2000)."], "this_stack": {"electron_barrier_ev": 0.877, "hole_barrier_ev": 3.431, "r2scan_gap_at_one_k_point_ev": 1.19}, "mean_of_all_stacks": {"electron_barrier_ev": 0.645, "hole_barrier_ev": 3.663, "percent_with_a_gap": 90.0}, "partly_crystallised": false, "strongest_bragg_peak_of_the_cations": 0.191, "mean_atom_of_the_channel_faces": {"bonds_to_insulator_anions": 2.062, "bonds_to_insulator_cations": 0.062, "bonds_along_the_face": 0.0, "share_with_under_four_bonds": 0.0}, "largest_force_left_ev_angstrom": 0.452, "quench_ps": 14.1, "structure_from_learned_potential": {"lattice_angstrom": [[11.229, 0.0, 0.0], [0.0, 11.229, 0.0], [0.0, 0.0, 32.148]], "sites_fractional": [["Ge", 0.0278, 0.0231, 0.4318], ["Ge", 0.2464, 0.2272, 0.4361], ["Ge", 0.0334, 0.5228, 0.4324], ["Ge", 0.2927, 0.7902, 0.4447], ["Ge", 0.537, 0.9991, 0.4361], ["Ge", 0.7406, 0.2273, 0.4387], ["Ge", 0.5302, 0.5193, 0.438], ["Ge", 0.7406, 0.7275, 0.4387], ["Ge", 0.3895, 0.1155, 0.393], ["Ge", 0.3834, 0.6348, 0.3972], ["Ge", 0.8827, 0.1308, 0.3909], ["Ge", 0.8768, 0.6206, 0.3924], ["Si", 0.1416, 0.376, 0.3932], ["Si", 0.1417, 0.8743, 0.3956], ["Si", 0.639, 0.3794, 0.3949], ["Si", 0.6427, 0.8696, 0.3915], ["Si", 0.2521, 0.001, 0.3504], ["Si", 0.2581, 0.5061, 0.3515], ["Si", 0.7564, 0.0017, 0.3496], ["Si", 0.7524, 0.4994, 0.3496], ["Ge", 0.0075, 0.2598, 0.3495], ["Ge", 0.0063, 0.7546, 0.3519], ["Ge", 0.5056, 0.2565, 0.3517], ["Ge", 0.5055, 0.7538, 0.3501], ["Ge", 0.1264, 0.1236, 0.3056], ["Ge", 0.3736, 0.3764, 0.3056], ["Ge", 0.1264, 0.6236, 0.3056], ["Ge", 0.3736, 0.8764, 0.3056], ["Ge", 0.6264, 0.1236, 0.3056], ["Ge", 0.8736, 0.3764, 0.3056], ["Ge", 0.6264, 0.6236, 0.3056], ["Ge", 0.8736, 0.8764, 0.3056], ["Ge", 0.0014, 0.9986, 0.261], ["Ge", 0.2486, 0.2514, 0.261], ["Ge", 0.0014, 0.4986, 0.261], ["Ge", 0.2486, 0.7514, 0.261], ["Ge", 0.5014, 0.9986, 0.261], ["Ge", 0.7486, 0.2514, 0.261], ["Ge", 0.5014, 0.4986, 0.261], ["Ge", 0.7486, 0.7514, 0.261], ["Ge", 0.3736, 0.1236, 0.2173], ["Ge", 0.3736, 0.6236, 0.2173], ["Ge", 0.8736, 0.1236, 0.2173], ["Ge", 0.8736, 0.6236, 0.2173], ["Si", 0.1264, 0.3764, 0.2173], ["Si", 0.1264, 0.8764, 0.2173], ["Si", 0.6264, 0.3764, 0.2173], ["Si", 0.6264, 0.8764, 0.2173], ["Si", 0.2486, 0.9986, 0.1746], ["Si", 0.2486, 0.4986, 0.1746], ["Si", 0.7486, 0.9986, 0.1746], ["Si", 0.7486, 0.4986, 0.1746], ["Ge", 0.0014, 0.2514, 0.1746], ["Ge", 0.0014, 0.7514, 0.1746], ["Ge", 0.5014, 0.2514, 0.1746], ["Ge", 0.5014, 0.7514, 0.1746], ["Ge", 0.1264, 0.1236, 0.131], ["Ge", 0.3736, 0.3764, 0.131], ["Ge", 0.1264, 0.6236, 0.131], ["Ge", 0.3736, 0.8764, 0.131], ["Ge", 0.6264, 0.1236, 0.131], ["Ge", 0.8736, 0.3764, 0.131], ["Ge", 0.6264, 0.6236, 0.131], ["Ge", 0.8736, 0.8764, 0.131], ["Ge", 0.9993, 0.0056, 0.0853], ["Ge", 0.2519, 0.2528, 0.082], ["Ge", 0.996, 0.5025, 0.0882], ["Ge", 0.2491, 0.7515, 0.0857], ["Ge", 0.5011, 0.0037, 0.084], ["Ge", 0.7513, 0.2435, 0.0855], ["Ge", 0.4947, 0.5027, 0.0834], ["Ge", 0.7408, 0.7535, 0.0864], ["Ge", 0.381, 0.1247, 0.0357], ["Ge", 0.3553, 0.6221, 0.036], ["Ge", 0.8669, 0.1132, 0.0365], ["Ge", 0.8583, 0.6164, 0.0459], ["Si", 0.121, 0.3919, 0.0429], ["Si", 0.1336, 0.8884, 0.0444], ["Si", 0.6274, 0.3717, 0.0458], ["Si", 0.6263, 0.8787, 0.0401], ["Si", 0.2627, 0.9878, 0.9941], ["Si", 0.1815, 0.5427, 0.9934], ["Si", 0.7805, 0.9458, 0.9927], ["Si", 0.758, 0.4716, 0.0019], ["Ge", 0.9758, 0.2838, 0.0025], ["Ge", 0.9935, 0.7541, 0.0141], ["Ge", 0.515, 0.2638, 0.9934], ["Ge", 0.4684, 0.7802, 0.999], ["O", 0.0262, 0.312, 0.6383], ["O", 0.3891, 0.7546, 0.7796], ["O", 0.6562, 0.2151, 0.6989], ["Ga", 0.5685, 0.8213, 0.5828], ["O", 0.0197, 0.5005, 0.4875], ["Ga", 0.9542, 0.4538, 0.6322], ["O", 0.641, 0.6182, 0.4604], ["O", 0.3982, 0.9095, 0.459], ["O", 0.3596, 0.8869, 0.9806], ["Ga", 0.6243, 0.8476, 0.8559], ["Ga", 0.2904, 0.7562, 0.7301], ["O", 0.766, 0.2107, 0.493], ["O", 0.4618, 0.4755, 0.8999], ["Ga", 0.4984, 0.2421, 0.6826], ["O", 0.4221, 0.8587, 0.5583], ["Ga", 0.5434, 0.7854, 0.7613], ["O", 0.9632, 0.5449, 0.7496], ["O", 0.6592, 0.2168, 0.5742], ["O", 0.8866, 0.8542, 0.5869], ["O", 0.089, 0.8415, 0.5196], ["O", 0.2348, 0.5134, 0.5313], ["O", 0.5701, 0.8858, 0.7177], ["O", 0.8223, 0.5498, 0.817], ["O", 0.5101, 0.252, 0.8675], ["O", 0.0334, 0.2571, 0.5015], ["O", 0.4026, 0.3536, 0.5637], ["O", 0.3989, 0.6825, 0.6973], ["O", 0.9829, 0.4687, 0.8772], ["Zr", 0.9906, 0.7156, 0.611], ["Ga", 0.4881, 0.2821, 0.7725], ["Ga", 0.4468, 0.4048, 0.8465], ["O", 0.2626, 0.4564, 0.6303], ["O", 0.121, 0.1717, 0.7948], ["Zr", 0.1168, 0.651, 0.5098], ["O", 0.1309, 0.7135, 0.7311], ["Ga", 0.3907, 0.7083, 0.8381], ["Ga", 0.6697, 0.8192, 0.678], ["O", 0.9485, 0.6853, 0.54], ["O", 0.0092, 0.8247, 0.6573], ["O", 0.1605, 0.6914, 0.5799], ["O", 0.5605, 0.4059, 0.8022], ["O", 0.8404, 0.613, 0.6068], ["Ga", 0.3278, 0.0503, 0.735], ["O", 0.1197, 0.1173, 0.6526], ["O", 0.8099, 0.7679, 0.4862], ["Ga", 0.9778, 0.3907, 0.53], ["O", 0.9102, 0.052, 0.8105], ["O", 0.7776, 0.9035, 0.8578], ["O", 0.4386, 0.3445, 0.7236], ["O", 0.7444, 0.4308, 0.7477], ["O", 0.6722, 0.5164, 0.9655], ["O", 0.8796, 0.7815, 0.7752], ["Ga", 0.2927, 0.313, 0.6079], ["O", 0.7069, 0.412, 0.873], ["Zr", 0.5966, 0.603, 0.9175], ["Ga", 0.7474, 0.3445, 0.5608], ["O", 0.5307, 0.9755, 0.8687], ["Ga", 0.7968, 0.9835, 0.6075], ["Ga", 0.9823, 0.4753, 0.8079], ["O", 0.6099, 0.1433, 0.4309], ["O", 0.4658, 0.0961, 0.709], ["O", 0.2077, 0.9127, 0.615], ["O", 0.6138, 0.2395, 0.9515], ["Ga", 0.0723, 0.1112, 0.9258], ["O", 0.8067, 0.4317, 0.6605], ["O", 0.8104, 0.0299, 0.5429], ["O", 0.9395, 0.007, 0.4772], ["O", 0.6012, 0.7408, 0.6332], ["Ga", 0.0841, 0.3762, 0.9085], ["O", 0.4286, 0.2334, 0.6313], ["Ga", 0.6514, 0.0715, 0.536], ["Ga", 0.729, 0.4051, 0.808], ["O", 0.7608, 0.9455, 0.6646], ["Zr", 0.7782, 0.6151, 0.5423], ["Zr", 0.4623, 0.5394, 0.7225], ["O", 0.4691, 0.4466, 0.4806], ["O", 0.2743, 0.0803, 0.8594], ["O", 0.5987, 0.6301, 0.7552], ["Ga", 0.2216, 0.5373, 0.7993], ["O", 0.3464, 0.2865, 0.8071], ["O", 0.2835, 0.8088, 0.8583], ["Zr", 0.6797, 0.5635, 0.6385], ["O", 0.2701, 0.5305, 0.7446], ["O", 0.4871, 0.1148, 0.5386], ["O", 0.0504, 0.214, 0.8748], ["Ga", 0.2467, 0.9362, 0.8277], ["O", 0.1962, 0.4812, 0.9466], ["Zr", 0.1289, 0.9463, 0.6695], ["Ga", 0.8005, 0.9255, 0.7953], ["O", 0.1352, 0.3958, 0.8068], ["O", 0.8983, 0.2738, 0.5671], ["O", 0.5244, 0.725, 0.9517], ["Ga", 0.0662, 0.2402, 0.6878], ["Ga", 0.6555, 0.2675, 0.898], ["O", 0.7274, 0.9845, 0.9486], ["Ga", 0.8632, 0.0538, 0.6943], ["Ga", 0.0219, 0.1732, 0.6033], ["Ga", 0.1932, 0.2951, 0.7614], ["O", 0.9695, 0.9994, 0.9136], ["O", 0.6429, 0.714, 0.5502], ["O", 0.0353, 0.0736, 0.5536], ["O", 0.0451, 0.2633, 0.9512], ["Ga", 0.8316, 0.5296, 0.8771], ["O", 0.641, 0.8612, 0.7981], ["O", 0.9075, 0.2151, 0.71], ["O", 0.2289, 0.1758, 0.7234], ["O", 0.7677, 0.0181, 0.7449], ["O", 0.2761, 0.2672, 0.4896], ["O", 0.2658, 0.9131, 0.7114], ["O", 0.1199, 0.6527, 0.4449], ["Ga", 0.3469, 0.4035, 0.5131], ["O", 0.0882, 0.6511, 0.9844], ["O", 0.6701, 0.4778, 0.5838], ["O", 0.8139, 0.4462, 0.521], ["O", 0.8669, 0.39, 0.9835], ["O", 0.2405, 0.3363, 0.8877], ["O", 0.1129, 0.9029, 0.7952], ["O", 0.1483, 0.1098, 0.4528], ["Ga", 0.9076, 0.1917, 0.8424], ["O", 0.0094, 0.0027, 0.7201], ["Ga", 0.4992, 0.23, 0.5779], ["Ga", 0.1662, 0.16, 0.525], ["O", 0.887, 0.8486, 0.987], ["Ga", 0.1012, 0.5447, 0.7131], ["O", 0.5863, 0.9745, 0.4906], ["O", 0.1799, 0.2369, 0.5775], ["O", 0.0406, 0.5751, 0.6588], ["Ga", 0.3384, 0.4043, 0.9291], ["O", 0.3592, 0.0055, 0.7894], ["O", 0.6388, 0.9685, 0.5869], ["Zr", 0.7946, 0.6155, 0.7493], ["O", 0.758, 0.6526, 0.9003], ["O", 0.7805, 0.1644, 0.8803], ["O", 0.894, 0.0931, 0.6332], ["O", 0.3914, 0.3526, 0.9779], ["O", 0.5412, 0.7066, 0.8616], ["O", 0.1962, 0.0562, 0.9571], ["O", 0.2755, 0.7439, 0.4974], ["Ga", 0.0387, 0.0422, 0.7744], ["Ga", 0.783, 0.3239, 0.7045], ["O", 0.0871, 0.6254, 0.8136], ["O", 0.3561, 0.5457, 0.8308], ["O", 0.5572, 0.4892, 0.6742], ["Ga", 0.1896, 0.5272, 0.5879], ["Ga", 0.6131, 0.0569, 0.7334], ["Zr", 0.4546, 0.0965, 0.8382], ["Ga", 0.044, 0.7535, 0.7797], ["Zr", 0.9162, 0.877, 0.5238], ["Ga", 0.8143, 0.0062, 0.9009], ["O", 0.0283, 0.4826, 0.5777], ["O", 0.2663, 0.0213, 0.5265], ["O", 0.1123, 0.3737, 0.7184], ["O", 0.5632, 0.1417, 0.785], ["Ga", 0.9116, 0.1492, 0.5187], ["O", 0.7556, 0.679, 0.6927], ["Zr", 0.2372, 0.8675, 0.5585], ["Ga", 0.1988, 0.2241, 0.8442], ["Ga", 0.4263, 0.9758, 0.5146], ["O", 0.8789, 0.3264, 0.8116]]}, "structure_after_r2scan": {"lattice_angstrom": [[11.229, 0.0, 0.0], [0.0, 11.229, 0.0], [0.0, 0.0, 32.148]], "sites_fractional": [["Ge", 0.0236, 0.0184, 0.4287], ["Ge", 0.2395, 0.2221, 0.4346], ["Ge", 0.0283, 0.519, 0.4304], ["Ge", 0.2845, 0.7811, 0.4442], ["Ge", 0.529, 0.9967, 0.4359], ["Ge", 0.7343, 0.2251, 0.4346], ["Ge", 0.5292, 0.5143, 0.4392], ["Ge", 0.7376, 0.7299, 0.4335], ["Ge", 0.3844, 0.1133, 0.3931], ["Ge", 0.3833, 0.632, 0.3984], ["Ge", 0.8804, 0.1295, 0.3891], ["Ge", 0.8759, 0.6188, 0.3904], ["Si", 0.1376, 0.3731, 0.3927], ["Si", 0.1393, 0.8702, 0.3953], ["Si", 0.6346, 0.3784, 0.3942], ["Si", 0.6342, 0.8713, 0.3905], ["Si", 0.2497, 0.9988, 0.35], ["Si", 0.2576, 0.5038, 0.3515], ["Si", 0.7544, 0.9996, 0.3487], ["Si", 0.7489, 0.4975, 0.3486], ["Ge", 0.006, 0.2584, 0.3481], ["Ge", 0.0062, 0.7538, 0.3506], ["Ge", 0.5025, 0.2539, 0.3512], ["Ge", 0.5024, 0.7507, 0.3494], ["Ge", 0.1264, 0.1236, 0.3056], ["Ge", 0.3736, 0.3764, 0.3056], ["Ge", 0.1264, 0.6236, 0.3056], ["Ge", 0.3736, 0.8764, 0.3056], ["Ge", 0.6264, 0.1236, 0.3056], ["Ge", 0.8736, 0.3764, 0.3056], ["Ge", 0.6264, 0.6236, 0.3056], ["Ge", 0.8736, 0.8764, 0.3056], ["Ge", 0.0014, 0.9986, 0.261], ["Ge", 0.2486, 0.2514, 0.261], ["Ge", 0.0014, 0.4986, 0.261], ["Ge", 0.2486, 0.7514, 0.261], ["Ge", 0.5014, 0.9986, 0.261], ["Ge", 0.7486, 0.2514, 0.261], ["Ge", 0.5014, 0.4986, 0.261], ["Ge", 0.7486, 0.7514, 0.261], ["Ge", 0.3736, 0.1236, 0.2173], ["Ge", 0.3736, 0.6236, 0.2173], ["Ge", 0.8736, 0.1236, 0.2173], ["Ge", 0.8736, 0.6236, 0.2173], ["Si", 0.1264, 0.3764, 0.2173], ["Si", 0.1264, 0.8764, 0.2173], ["Si", 0.6264, 0.3764, 0.2173], ["Si", 0.6264, 0.8764, 0.2173], ["Si", 0.2486, 0.9986, 0.1746], ["Si", 0.2486, 0.4986, 0.1746], ["Si", 0.7486, 0.9986, 0.1746], ["Si", 0.7486, 0.4986, 0.1746], ["Ge", 0.0014, 0.2514, 0.1746], ["Ge", 0.0014, 0.7514, 0.1746], ["Ge", 0.5014, 0.2514, 0.1746], ["Ge", 0.5014, 0.7514, 0.1746], ["Ge", 0.1264, 0.1236, 0.131], ["Ge", 0.3736, 0.3764, 0.131], ["Ge", 0.1264, 0.6236, 0.131], ["Ge", 0.3736, 0.8764, 0.131], ["Ge", 0.6264, 0.1236, 0.131], ["Ge", 0.8736, 0.3764, 0.131], ["Ge", 0.6264, 0.6236, 0.131], ["Ge", 0.8736, 0.8764, 0.131], ["Ge", 0.9972, 0.0069, 0.0857], ["Ge", 0.2496, 0.2539, 0.0824], ["Ge", 0.9932, 0.503, 0.088], ["Ge", 0.2473, 0.7517, 0.0859], ["Ge", 0.4982, 0.0045, 0.0843], ["Ge", 0.7482, 0.2451, 0.0858], ["Ge", 0.4914, 0.5044, 0.0839], ["Ge", 0.7391, 0.7531, 0.0869], ["Ge", 0.373, 0.1229, 0.0359], ["Ge", 0.3502, 0.6205, 0.0351], ["Ge", 0.8619, 0.1125, 0.0365], ["Ge", 0.8527, 0.6149, 0.0451], ["Si", 0.1154, 0.3884, 0.0425], ["Si", 0.1285, 0.8866, 0.0451], ["Si", 0.6201, 0.3713, 0.0461], ["Si", 0.6201, 0.8757, 0.0408], ["Si", 0.2541, 0.9846, 0.9949], ["Si", 0.1728, 0.5398, 0.994], ["Si", 0.7738, 0.9445, 0.995], ["Si", 0.7496, 0.4693, 0.0019], ["Ge", 0.968, 0.2812, 0.0026], ["Ge", 0.9886, 0.7539, 0.0153], ["Ge", 0.5044, 0.2624, 0.9952], ["Ge", 0.4618, 0.7794, 0.9993], ["O", 0.9822, 0.299, 0.6317], ["O", 0.3654, 0.7403, 0.7777], ["O", 0.6308, 0.1908, 0.6971], ["Ga", 0.5619, 0.8081, 0.5835], ["O", 0.0012, 0.4992, 0.4852], ["Ga", 0.9252, 0.4512, 0.6303], ["O", 0.6498, 0.6133, 0.4618], ["O", 0.3896, 0.9012, 0.4582], ["O", 0.3538, 0.8872, 0.9807], ["Ga", 0.5981, 0.8316, 0.8575], ["Ga", 0.2602, 0.7614, 0.729], ["O", 0.7679, 0.2252, 0.4881], ["O", 0.4411, 0.4639, 0.8997], ["Ga", 0.4711, 0.2184, 0.6824], ["O", 0.4176, 0.844, 0.5581], ["Ga", 0.5218, 0.7699, 0.7615], ["O", 0.9413, 0.5317, 0.7501], ["O", 0.6495, 0.2004, 0.571], ["O", 0.8749, 0.8401, 0.5848], ["O", 0.0834, 0.8319, 0.5214], ["O", 0.224, 0.503, 0.5302], ["O", 0.5552, 0.8721, 0.7187], ["O", 0.7958, 0.5315, 0.816], ["O", 0.4957, 0.2332, 0.8713], ["O", 0.027, 0.2541, 0.4986], ["O", 0.3829, 0.3341, 0.5625], ["O", 0.3524, 0.6726, 0.6956], ["O", 0.957, 0.4543, 0.8762], ["Zr", 0.9771, 0.7021, 0.6104], ["Ga", 0.434, 0.2711, 0.7691], ["Ga", 0.432, 0.3879, 0.8477], ["O", 0.2431, 0.4338, 0.6289], ["O", 0.1049, 0.155, 0.788], ["Zr", 0.1075, 0.6421, 0.5094], ["O", 0.112, 0.6935, 0.735], ["Ga", 0.3654, 0.6922, 0.8369], ["Ga", 0.659, 0.8125, 0.6793], ["O", 0.9305, 0.6796, 0.5356], ["O", 0.995, 0.8104, 0.6561], ["O", 0.1497, 0.6794, 0.5804], ["O", 0.535, 0.3827, 0.802], ["O", 0.8352, 0.5894, 0.6091], ["Ga", 0.306, 0.0421, 0.736], ["O", 0.1314, 0.1321, 0.6679], ["O", 0.797, 0.7756, 0.483], ["Ga", 0.966, 0.3856, 0.5271], ["O", 0.8906, 0.0349, 0.812], ["O", 0.751, 0.8923, 0.8604], ["O", 0.4528, 0.346, 0.7189], ["O", 0.7205, 0.4169, 0.7469], ["O", 0.6644, 0.512, 0.9647], ["O", 0.8591, 0.7666, 0.7779], ["Ga", 0.2737, 0.2902, 0.607], ["O", 0.6852, 0.3963, 0.8731], ["Zr", 0.5743, 0.5918, 0.9181], ["Ga", 0.732, 0.3331, 0.5569], ["O", 0.5034, 0.9611, 0.8659], ["Ga", 0.8005, 0.9677, 0.6096], ["Ga", 0.9563, 0.4586, 0.8083], ["O", 0.6026, 0.1406, 0.4327], ["O", 0.4409, 0.0671, 0.7038], ["O", 0.1865, 0.9191, 0.6131], ["O", 0.6067, 0.2337, 0.9545], ["Ga", 0.0614, 0.1015, 0.9247], ["O", 0.7784, 0.4248, 0.6614], ["O", 0.8007, 0.0247, 0.5388], ["O", 0.9275, 0.9988, 0.4721], ["O", 0.5893, 0.7382, 0.6347], ["Ga", 0.0613, 0.3644, 0.9069], ["O", 0.4118, 0.2174, 0.6298], ["Ga", 0.6387, 0.0523, 0.5391], ["Ga", 0.7012, 0.3864, 0.8064], ["O", 0.7515, 0.9451, 0.6661], ["Zr", 0.7618, 0.6209, 0.5225], ["Zr", 0.4388, 0.5337, 0.7161], ["O", 0.4678, 0.4476, 0.4834], ["O", 0.2455, 0.0699, 0.858], ["O", 0.5723, 0.6156, 0.7511], ["Ga", 0.199, 0.5173, 0.799], ["O", 0.3305, 0.2759, 0.8169], ["O", 0.2591, 0.7924, 0.8578], ["Zr", 0.6609, 0.5544, 0.6291], ["O", 0.2357, 0.485, 0.7437], ["O", 0.4737, 0.0928, 0.5438], ["O", 0.0302, 0.2043, 0.8721], ["Ga", 0.2253, 0.9222, 0.8285], ["O", 0.1817, 0.4769, 0.9475], ["Zr", 0.0941, 0.9577, 0.6642], ["Ga", 0.7786, 0.9053, 0.7998], ["O", 0.1102, 0.3743, 0.8063], ["O", 0.8834, 0.2603, 0.5607], ["O", 0.5138, 0.7218, 0.9515], ["Ga", 0.0129, 0.2335, 0.6816], ["Ga", 0.6393, 0.2533, 0.9], ["O", 0.7169, 0.9784, 0.9508], ["Ga", 0.8299, 0.0368, 0.7061], ["Ga", 0.0004, 0.1704, 0.5927], ["Ga", 0.158, 0.2913, 0.7557], ["O", 0.9576, 0.992, 0.9107], ["O", 0.6398, 0.6811, 0.5586], ["O", 0.0203, 0.0604, 0.5445], ["O", 0.0282, 0.2537, 0.95], ["Ga", 0.8046, 0.5158, 0.8758], ["O", 0.6228, 0.8329, 0.7999], ["O", 0.865, 0.1988, 0.7051], ["O", 0.2866, 0.2057, 0.7374], ["O", 0.7339, 0.0058, 0.7518], ["O", 0.2723, 0.2592, 0.4882], ["O", 0.2254, 0.9163, 0.7114], ["O", 0.1168, 0.6456, 0.445], ["Ga", 0.3396, 0.3962, 0.5123], ["O", 0.0833, 0.6508, 0.9856], ["O", 0.6366, 0.4359, 0.5861], ["O", 0.801, 0.4473, 0.5226], ["O", 0.8594, 0.3879, 0.9839], ["O", 0.216, 0.3239, 0.8893], ["O", 0.0907, 0.8838, 0.7967], ["O", 0.1434, 0.103, 0.453], ["Ga", 0.8849, 0.1773, 0.8427], ["O", 0.9807, 0.9892, 0.7218], ["Ga", 0.4902, 0.2212, 0.5778], ["Ga", 0.1559, 0.1457, 0.5197], ["O", 0.8825, 0.8501, 0.9881], ["Ga", 0.0785, 0.5299, 0.713], ["O", 0.5765, 0.9681, 0.4907], ["O", 0.1604, 0.2142, 0.5761], ["O", 0.0278, 0.558, 0.6582], ["Ga", 0.3166, 0.3931, 0.9293], ["O", 0.3351, 0.9874, 0.7896], ["O", 0.6426, 0.9504, 0.5878], ["Zr", 0.7719, 0.5997, 0.7481], ["O", 0.7302, 0.6427, 0.8962], ["O", 0.7627, 0.1504, 0.8813], ["O", 0.9336, 0.0543, 0.6283], ["O", 0.3819, 0.3492, 0.9773], ["O", 0.5126, 0.6922, 0.8626], ["O", 0.1838, 0.05, 0.9576], ["O", 0.2663, 0.7346, 0.4971], ["Ga", 0.0182, 0.0213, 0.776], ["Ga", 0.743, 0.3135, 0.7022], ["O", 0.0647, 0.6034, 0.8148], ["O", 0.3339, 0.5306, 0.8295], ["O", 0.5315, 0.5064, 0.6673], ["Ga", 0.176, 0.5128, 0.5872], ["Ga", 0.581, 0.0454, 0.7349], ["Zr", 0.4286, 0.0895, 0.8388], ["Ga", 0.0212, 0.7339, 0.782], ["Zr", 0.9136, 0.8785, 0.5228], ["Ga", 0.7997, 0.9941, 0.9025], ["O", 0.0178, 0.4721, 0.5748], ["O", 0.2565, 0.0072, 0.526], ["O", 0.0637, 0.3539, 0.7155], ["O", 0.522, 0.1327, 0.7825], ["Ga", 0.899, 0.1428, 0.5107], ["O", 0.747, 0.6796, 0.695], ["Zr", 0.2308, 0.8563, 0.5596], ["Ga", 0.176, 0.2181, 0.8404], ["Ga", 0.4162, 0.9639, 0.5137], ["O", 0.8529, 0.3086, 0.8104]]}, "definitions": "The barrier for holes is the channel's valence edge less the insulator's, and that for electrons is the insulator's conduction edge less the channel's. By our own rule, the glass's valence edge passes over one filled level for every 20 anions, which in oxides usually puts it 0.2 to 0.7 eV under the highest, and with nitrogen can put it further. Its conduction edge passes over up to as many empty levels that are spread over fewer than ten atoms.", "run_times": ["r²SCAN and HSE06 on the channel's crystal in our DFT code (8 atoms): 227 s on 16 vCPUs (AMD EPYC).", "melt, quench and vibrations of the glass with PET-MAD, 6 runs (117 atoms): 2,547 to 2,969 s each on 4 vCPUs (AMD EPYC).", "r²SCAN relaxation of the glass in our DFT code, 6 runs (117 atoms): 190 to 483 s each on 16 vCPUs (AMD EPYC, Intel Xeon).", "levels of the glass in our DFT code, once with HSE06 and twice with dielectric-dependent PBE0, 6 runs (117 atoms): 322 to 690 s each on 16 vCPUs (AMD EPYC, Intel Xeon).", "melt and quench of the insulator on the channel with PET-MAD, 10 runs (247 atoms): 619 to 1,587 s each on 16 vCPUs (AMD EPYC, Intel Xeon).", "r²SCAN relaxation of the stack in our DFT code, 10 runs (247 atoms): 268 to 1,060 s each on 16 vCPUs (Intel Xeon)."]}